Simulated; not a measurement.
{"formula": "CsYCdSe3", "space_group": "Cmcm", "property": "the gap and the moments in a hybrid functional", "method": {"name": "a hybrid functional, starting from the crystal as relaxed in r²SCAN+rVV10", "program": "dft", "settings": {"hybrid": "r2SCAN0"}, "run_in": "r²SCAN0", "as_run": ["The DFT code calculated the crystal as relaxed in r²SCAN+rVV10, with no atom moved, in r²SCAN0, which has 25% exact exchange at every range, with the rest of exchange and correlation from r²SCAN."], "in_general": "Bands and any moments are made self-consistent in the hybrid from the ground state's magnetic order, with atoms held and without spin–orbit coupling. The less a crystal screens, the more exact exchange it needs. In our tests against 125 nonmagnetic solids' measured gaps, HSE06 was mostly nearer where PBE0 gave under 5 eV, which averaged 0.5 too wide. PBE0 was nearer above. Beyond 6.5 eV both fell short. The DFT code gives the levels and the moments, and our own scripts find the band edges among them."}, "notes": ["The DFT code calculated the crystal as relaxed in r²SCAN+rVV10, with no atom moved, in r²SCAN0, which has 25% exact exchange at every range, with the rest of exchange and correlation from r²SCAN."], "values": {"band_gap_by_r²SCAN0_in_eV": 4.11}, "structure": {"cell": {"a": 4.247, "b": 15.82, "c": 11.094}, "sites": [["Cs", "4c", 0, 0.2571, 0.25], ["Y", "4a", 0, 0, 0], ["Cd", "4c", 0, 0.5431, 0.25], ["Se", "4c", 0, 0.9407, 0.25], ["Se", "8f", 0, 0.379, 0.5444]], "relaxed_in": "r²SCAN+rVV10", "starting_structure": "a measured one from the Crystallography Open Database"}, "notes_on_the_results": {"notes": ["Band gap (r²SCAN0): 4.11 eV, indirect, from Γ to the zone-boundary point k = (0, 1, 0). The least direct gap is 4.13 eV, at Γ. r²SCAN+rVV10's own gap is 2.66 eV, and its least direct gap is 2.68 eV. Here k is in the reciprocal axes of the conventional cell."]}, "run_times": {"this_calculation": ["r²SCAN0 single point with band energies (12 atoms, 24 k-points, bands at 3 k-points): 22 s on 16 vCPUs (AMD EPYC)."]}}